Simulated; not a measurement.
{"formula": "Li2HgZrF8", "space_group": "I-4", "property": "band gap", "method": {"name": "HSE06, without phonons or spin–orbit coupling, but for the values that name the coupling", "program": "dft"}, "notes": ["HSE06's band edges were sought on its k-mesh, at points where the ground state's bands lie at or near their edges, and where its own levels pointed to a narrower gap. So a place that symmetry doesn't fix is usually taken from those bands, and is only rough.", "The change that spin–orbit coupling makes to the gap is from HSE06 made self-consistent with it.", "Coordinates of k are in the reciprocal axes of the conventional cell."], "structure": {"cell": {"a": 5.114, "c": 10.727}, "sites": [["Li", "2a", 0, 0, 0], ["Li", "2c", 0, 0.5, 0.25], ["Hg", "2b", 0, 0, 0.5], ["Zr", "2d", 0, 0.5, 0.75], ["F", "8g", 0.1448, 0.2857, 0.9103], ["F", "8g", 0.1866, 0.7834, 0.3177]], "relaxed_in": "r²SCAN", "starting_structure": "a calculated one, made by putting other elements into a structure from the Materials Project or the Crystallography Open Database and relaxing it with the learned potential PET-OMat"}, "values": {"band_gap_eV": 6.12, "gap_type": "indirect", "valence_top_at": "near k = (0.22, 0.39, 0.11)", "conduction_bottom_at": "Γ", "least_direct_gap_eV": 6.34, "least_direct_gap_at": "Γ", "band_gap_with_spin_orbit_eV": 5.93, "least_direct_gap_with_spin_orbit_eV": 6.12}, "ground_state": {"method": "r²SCAN", "program": "dft", "energy_above_hull_meV_per_atom": 0, "band_gap_eV": 4.65, "band_gap_with_spin_orbit_eV": 4.46, "magnetic_order": "none"}, "notes_on_the_results": {"on_the_method": {"known_error": "In our tests on 19 halides to which it gave over 6 eV, HSE06 was 2 eV narrower than the measured gap on average."}}, "run_times": {"this_property": ["HSE06 single point with band energies, 2 runs (12 atoms, 32 k-points): 7 s (bands at 2 k-points) and 16 s (bands at 3 k-points) on 16 vCPUs.", "HSE06+SOC single point with band energies (12 atoms, 32 k-points, bands at 2 k-points): 95 s on 16 vCPUs (Intel Xeon).", "Together these used 31 vCPU-minutes."]}}